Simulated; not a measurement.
{"formula": "NiSnSe", "space_group": "Pca2_1", "property": "band gap", "method": {"name": "HSE06, without phonons or spin–orbit coupling, but for the values that name the coupling", "program": "dft", "known_error": "In our tests HSE06 closed several narrow gaps, of up to 0.3 eV, and an optical one of 0.75 eV. A zero can also be false where the real crystal has a lower symmetry."}, "notes": ["The calculation keeps the crystal's symmetry, so it could miss a gap that needs orbitals or charges to order, or atoms to pair."], "caution": "The crystal's structure or ground state is in some doubt; see the notes after the results.", "structure": {"cell": {"a": 6.073, "b": 6.055, "c": 6.054}, "sites": [["Ni", "4a", 0.011, 0.2317, 0], ["Sn", "4a", 0.1284, 0.6255, 0.1242], ["Se", "4a", 0.1285, 0.1235, 0.3671]], "relaxed_in": "r²SCAN", "starting_structure": "a calculated one from the Alexandria database"}, "values": {"band_gap_eV": 0.0, "band_gap_with_spin_orbit_eV": 0.0}, "ground_state": {"method": "r²SCAN", "program": "dft", "energy_above_hull_meV_per_atom": 15, "band_gap_eV": 0.0, "band_gap_with_spin_orbit_eV": 0.0, "magnetic_order": "none"}, "notes_on_the_results": {"notes": ["The valence and conduction bands overlap, by at least 0.14 eV.", "When HSE06 is made self-consistent with spin–orbit coupling, any gap is still under 0.05 eV.", "The remaining notes are on the crystal's structure and ground state.", "The crystal lies 15 meV per atom above another structure of this formula, one built by analogy in space group Pbca."]}, "run_times": {"this_property": ["HSE06 single point with band energies (12 atoms, 5×5×5 k-mesh, bands at 9 k-points): 4.3 min on 16 vCPUs (Intel Xeon).", "HSE06 single point (12 atoms, 5×5×5 k-mesh): 91 s on 16 vCPUs (Intel Xeon).", "HSE06+SOC single point with band energies (12 atoms, 5×5×5 k-mesh, bands at 3 k-points): 5.2 min on 32 vCPUs (AMD EPYC).", "Together these used 4.3 vCPU-hours."]}}